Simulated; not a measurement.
{"formula": "SrTiOsO6", "space_group": "C2", "property": "orbital make-up of the electronic states", "method": {"name": "r²SCAN, with Löwdin's projections of the states", "program": "our DFT code", "known_error": "In our tests on 61 crystals, our DFT code and VASP agreed within 0.05 eV on a centre and 1 point on a share nine times in ten, but another choice of orbitals often changes a share by 10 to 60% of itself, and typically moves a centre by 0.1 eV, or by 0.3 for an early metal's d and 0.7 for a metal's p."}, "notes": ["Our DFT code projects the states on free atoms' orbitals, made orthogonal by Löwdin's method, and our own script averages over energy, so counts and shares are approximate.", "A shell's centre is the mean energy of the middle 80% of its filled states, over all its element's atoms, and its marks are the means around their 10% and 90% points. Its count includes its share of the bonds, so a formally empty shell has one too.", "What a shell has below the lowest energy that is counted, as in the 2s bands of N, O and F, is left out, so its count can be short.", "Energies are from the valence-band top, and states are counted down to −12 eV. A shell may have gaps between its marks, so its centre is a mean and needn't be a level. Weight in a distant band can pull a mark far out, and the centre too.", "The shares of the highest filled and the lowest empty state are means over any states that are degenerate with them. Those within 0.3 eV can differ, since a flatter band nearby can outweigh that state.", "The rest of the states lies in shells that aren't named, such as most elements' outer s, or in no orbital, as between the atoms. Most metals' empty p shells aren't projected on, so their neighbours' counts and shares take in part of that weight.", "The empty d shell of Sr is projected on for the shares, and not for the counts.", "The d shell of Sr is wide enough to take in part of the neighbours' states, so its weight in the filled states can be too high.", "These states are calculated without spin–orbit coupling, which would split Os 5d.", "The remaining notes are on the crystal's structure and ground state.", "The magnetic orders were compared without spin–orbit coupling, which is strong on Os, and can change which is lowest.", "r²SCAN can choose the wrong magnetic order, or give one to a crystal that really has none."], "caution": "The crystal's structure or ground state is in some doubt; see the notes after the results.", "structure": {"cell": {"a": 11.852, "b": 8.959, "c": 5.174, "beta": 115.56}, "sites": [["Sr", "2a", 0, 0, 0], ["Sr", "2b", 0, 0.4876, 0.5], ["Ti", "4c", 0.2306, 0.8296, 0.7146], ["Os", "4c", 0.2486, 0.1629, 0.764], ["O", "4c", 0.1443, 0.9992, 0.5215], ["O", "4c", 0.1473, 0.6797, 0.4551], ["O", "4c", 0.149, 0.8117, 0.962], ["O", "4c", 0.1497, 0.1897, 0.9524], ["O", "4c", 0.1507, 0.5046, 0.0423], ["O", "4c", 0.1553, 0.3033, 0.4689]], "relaxed_in": "r²SCAN", "starting_structure": "a calculated one, made by putting other elements into a structure from the Materials Project or the Crystallography Open Database and relaxing it with the learned potential PET-OMat"}, "values": {"filled_shells": {"Ti 3d": {"electrons_per_atom": 2.0, "centre_eV": -4.23, "lower_mark_eV": -6.5, "upper_mark_eV": -2.0}, "Os 5d": {"electrons_per_atom": 5.0, "centre_eV": -5.39, "lower_mark_eV": -6.8, "upper_mark_eV": -0.2}, "O 2p": {"electrons_per_atom": 4.9, "centre_eV": -3.67, "lower_mark_eV": -6.4, "upper_mark_eV": -2.0}}, "shares_within_0.3_eV_of_the_valence_band_top_percent": {"O 2p": 47, "Os 5d": 45, "Ti 3d": 4, "Sr 4d": 2, "the rest": 2}, "shares_within_0.3_eV_of_the_conduction_band_bottom_percent": {"Os 5d": 48, "O 2p": 43, "Ti 3d": 5, "Sr 4d": 2, "the rest": 3}, "shares_of_the_highest_filled_state_percent": {"O 2p": 47, "Os 5d": 44, "Ti 3d": 5, "Sr 4d": 1, "the rest": 2}, "shares_of_the_lowest_empty_state_percent": {"Os 5d": 51, "O 2p": 38, "Ti 3d": 5, "Sr 4d": 1, "the rest": 4}}, "ground_state": {"method": "r²SCAN", "program": "our DFT code", "energy_above_hull_meV_per_atom": 24, "magnetic_order": "antiferromagnetic", "kind_of_order_is_decided_in_this_method": false}, "notes_on_the_results": {"notes": ["The remaining notes are on the crystal's structure and ground state.", "The crystal's relaxation began in space group P312 with 9 atoms in the primitive cell, and didn't keep that symmetry.", "The magnetic order is undecided, since the lowest states are too close to rank with confidence.", "The gap depends on the order: in r²SCAN and on the same k-points, another state, with a net moment of 2.0 μB per formula unit, has a gap that is 0.17 eV narrower.", "Against the structure on which the magnetic orders were first compared, the lowest one's relaxation shifts atoms by up to 0.22 Å.", "Without a U, the gap in r²SCAN of a compound with moments on an open d shell can be several times too narrow."]}, "run_times": {"this_property": ["Our DFT code, r²SCAN single point with density of states, 2 runs (36 atoms, 100 k-points, 384-point k-mesh for the density of states, spin-polarised): 6.3 to 8.1 min each on 16 vCPUs (Intel Xeon).", "Of these, the runs added for the analysis of the shells (methods run: r²SCAN) used 2.2 vCPU-hours.", "Of these, the runs added for the analysis of the band edges (methods run: r²SCAN) used 1.7 vCPU-hours.", "A calculation may also rest on runs that weren't added for it."]}}